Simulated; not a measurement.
{"title": "A matched pair for the selective deposition of C-doped Si: SiH₃Me, with no inhibitor, on H-terminated Si(110) and on SiO₂", "precursor": "SiH₃Me [methylsilane]", "series": ["Selective deposition: SiH₃Me [methylsilane], with no inhibitor, on two surfaces. The first is each member in turn, and the second is amorphous SiO₂ with 4.1 OH per nm²", "Selective deposition: each precursor, with no inhibitor, on two surfaces. The first is Si(110), with one H on each top Si atom, and the second is amorphous SiO₂ with 4.1 OH per nm²"], "method": "Plane-wave PAW DFT, on periodic slabs. Learned potentials quenched any glass and proposed the poses and paths, and r²SCAN+rVV10 refined the lowest, so it gives the structures, bond lengths and charges. The other functionals' energies are single points on those structures, with hybrids only where the slab has a gap. A lower pose or path may exist, and only a few sorts of first reaction were searched.", "known_errors": "Such calculations failed our test of whether they predict a measured selectivity. A kinetic rule, which we fixed beforehand, turned their energies into a call of growth on one surface, on the other, or with no selectivity. It was right for 22 of 50 published cases (44%), where always saying “no selectivity” is right for 25. Of the 25 selective cases it got 6 and had 3 backwards, and it called 9 of the other 25 selective. Where all the functionals agreed it was right for 19 of 38. On 24 further cases it got 11, as does that same guess. This tests the slabs, the energies and that rule together, and says nothing of any one energy's accuracy. The simpler comparisons of rates that are given here weren't tested themselves, and neither they nor the methods' agreement should be read as a forecast of whether or where a film grows. Each surface is one small, ideal patch, which is taken to stay as it is. A rate is that of the most reactive site that was found, however scarce, so a face with few such sites can seem as reactive as one with many. Steps, grain boundaries, dirt, later reactions, the precursor's decomposition in the gas and the growth of nuclei are left out, so a ratio of first steps' rates isn't a film's selectivity. This method's transition states missed our check against measurements: r²SCAN+rVV10 put 18 of 19, mostly of small molecules on silicon and metals, lower against the gas than experiments do, and was off by 0.38 eV on average (76% of their mean size, or 3.7 decades in a rate at 250 °C), and rev-vdW-DF2 by 0.30 eV (59%). A second check judged r²SCAN+rVV10's mean errors by pass marks that we fixed beforehand. Its measurements are mostly of small molecules, and its desorptions mostly of weakly bound ones, near 200 K. The 55 free-energy barriers to desorption from metals were 22% off, mostly too high, which passes, but is no better than guessing one value for all (rev-vdW-DF2 was 30% off, mostly too low, and misses). Without Au and Ag r²SCAN+rVV10's error is 32%, which would miss. The 31 on bare oxides and graphite were 18% off, which passes (rev-vdW-DF2 was 29% off, and misses). The 20 prefactors of desorption were 1.5 decades off, mostly too high, which only just passes, but is no better than guessing one value for all. The 16 free-energy barriers to a first reaction on metals were 26% off, mostly too low, which misses (rev-vdW-DF2 was 26% off, mostly too low, and misses). The 14 free-energy barriers to a layer's decomposition on metals were 51% off, mostly too high, which misses, and is no better than guessing one value for all (rev-vdW-DF2 was 50% off, and misses). The worst was four times too high, in a perfect layer that left its fragments no free site, and 3 more layers gave no value. The 10 chances that a precursor reacts at a collision were 4.2 decades off, too high in 8, which misses, and is no better than guessing one value for all (rev-vdW-DF2 was 4.0 decades off, too high in 8, and misses). About half of those references are our estimates from the dose that saturates a face, whereas the calculation is for its best site. The 12 chances that H₂ or CH₄ reacts at a collision with a metal were 1.6 decades off, too high in 12, which passes (rev-vdW-DF2 was 1.0 decades off, too high in 10, and passes). The 43 full layers' densities were 27% off, which misses. On metals the outcome was right for 42 of 43 molecules that react on heating, and 18 of 27 that leave whole, which misses. Another 5 of its slowest cases hadn't ended. No rate was checked for a precursor of Mo, Ru or Hf, on a native oxide, or for any precursor on a layer. The SiO₂ slab isn't in its lowest form. The values here count from the slab as it was prepared, unless they say otherwise.", "definitions": "Energies are electronic ones, in eV, with no zero-point term. A binding energy, a top and a reaction energy count from the surface and the molecule apart, and are negative where they lie lower. A reaction's top is its highest saddle, or what stands in for one, and its products may lie higher still. Its barrier is that top above the whole molecule's bound state, as it's given. No barrier was searched between that state and the gas or a path's start, so the desorption barrier is taken as the binding's size. A reaction's values are those of the site where its path was followed, and its product may lie lower at another. A table of the fastest reaction's rates takes each method's own fastest at each temperature. A star marks what is bound to the surface, and ·H a molecule or ligand that has taken up a hydrogen.", "rates": {"about": "Rates are by transition-state theory, from each named method's energies on r²SCAN+rVV10's structures, with a value for each temperature. The spread is the range of the methods' logarithms. rev-vdW-DF2 and optB88-vdW are close kin, so their agreement shows little. Gases are ideal, with their translation, rigid rotation, symmetry number and spin. Calculated vibrations are r²SCAN+rVV10's harmonic ones, of the whole molecule and of the surface's light atoms that it engages. A small imaginary one counts as real, and any under 50 cm⁻¹ is raised to that. Estimated vibrations come from a rule of ours, which turns a gas's rigid motions into soft vibrations and is fitted to calculated ones, so their prefactors are only typical ones. On 919 calculated states, most of them outside that fit, it misses the free energy's thermal part by 12% on average (about 13-fold in a rate at 280 °C), and by far more with bulky ligands, so it's shifted to match a like calculated state where there is one. Every site is taken to cover 0.2 nm², to match the calculated one, to ignore its neighbours and to trap each molecule that strikes it while it's empty. Desorption follows from that by detailed balance. “At once” marks a constant over kT/h, about 10¹³ s⁻¹, where this theory fails and no spread is given. A reaction's rate is how fast an unreacted site is converted for good, if that were its only reaction. A product can fall back until its by-product leaves, or until a further step uses it up, which is assumed to take a second. Only the time that a site spends unreacted is counted, so a rate can exceed that step's. The rate includes the wait for a molecule, so it can't exceed the collisions, and methods that all reach that limit may still differ on the barrier. Tunnelling, other conformers and a weakly bound molecule's free gliding are left out, so the spread isn't the whole error. These are single steps on an ideal face, and not rates of growth.", "celsius": [400, 500, 600], "pressures_Pa": {"precursor": 10}}, "surfaces": {"H-terminated Si(110)": {"is": "Si(110), with one H on each top Si atom", "slab's_band_edges_from_the_vacuum_eV": {"r²SCAN+rVV10": {"highest_filled": -5.3, "lowest_empty": -3.23}, "HSE06-D3(BJ)": {"highest_filled": -5.52, "lowest_empty": -3.02}}}, "SiO₂": {"is": "amorphous SiO₂ with 4.1 OH per nm²", "note": "This is one patch of 1.5 nm² of one glass, whose sites differ from each other and from other patches'. It has strained small rings, and hollows about 5 Å deep.", "slab's_band_edges_from_the_vacuum_eV": {"r²SCAN+rVV10": {"highest_filled": -8.15, "lowest_empty": -1.93}, "HSE06-D3(BJ)": {"highest_filled": -9.09, "lowest_empty": -1.75}}}}, "precursor_on_the_clean_surfaces": {"H-terminated Si(110)": {"cell": "1.25 nm², 84 atoms before the gas, 2×2 k-points and 510 eV", "whole_molecule": {"held_by": "no bond or hydrogen bond, going by distances", "shortest_distances_Å": {"its Si to the face's H": 3.09}, "binding_energy_eV": {"r²SCAN+rVV10": -0.2, "rev-vdW-DF2": -0.21, "optB88-vdW": -0.29, "HSE06-D3(BJ)": -0.28, "ωB97M-V": -0.25, "spread": "0.09 eV (45%)"}, "vibrations": "calculated", "desorption": {"log10_rate_constant_per_second": {"r²SCAN+rVV10": ["at once", "at once", "at once"], "rev-vdW-DF2": ["at once", "at once", "at once"], "optB88-vdW": [13.1, "at once", "at once"], "HSE06-D3(BJ)": ["at once", "at once", "at once"], "ωB97M-V": ["at once", "at once", "at once"]}}}, "fastest_reaction_by_r²SCAN+rVV10_at_500_C": {"equation": "Si–H* + SiH₃Me → Si–SiH₂Me* + H₂", "doubts": ["Some of these results are doubtful; see the notes after them."], "sort": "exchange of its H with the face's Si–H", "lengths_at_its_top_Å": {"Si–H, parting": 1.7, "H–H, forming": 1.09, "Si–Si, forming": 2.75}, "barrier_eV": {"r²SCAN+rVV10": 2.46, "rev-vdW-DF2": 2.4, "optB88-vdW": 2.51, "HSE06-D3(BJ)": 2.45, "ωB97M-V": 2.83, "spread": "0.43 eV (17%)"}, "top_eV": {"r²SCAN+rVV10": 2.26, "rev-vdW-DF2": 2.19, "optB88-vdW": 2.23, "HSE06-D3(BJ)": 2.17, "ωB97M-V": 2.58, "spread": "0.41 eV (18%)"}, "reaction_energy_with_the_by_product_in_the_gas_eV": {"r²SCAN+rVV10": -0.04, "rev-vdW-DF2": -0.08, "optB88-vdW": -0.11, "HSE06-D3(BJ)": -0.16, "ωB97M-V": 0.01, "spread": "0.17 eV"}, "desorption_barrier_of_the_by_product_eV": {"r²SCAN+rVV10": 0.03, "rev-vdW-DF2": 0.05, "optB88-vdW": 0.07, "HSE06-D3(BJ)": 0.06, "ωB97M-V": 0.05, "spread": "0.04 eV"}, "vibrations": "calculated", "log10_prefactor_per_second_at_500_C": 11.9, "notes_on_the_results": {"doubts": ["Another proposed path, which might be lower, came to nothing in DFT."]}}, "log10_rate_of_the_fastest_reaction_per_site_per_second": {"r²SCAN+rVV10": [-15.4, -13.1, -11.4], "rev-vdW-DF2": [-14.9, -12.7, -11.0], "optB88-vdW": [-15.1, -12.9, -11.2], "HSE06-D3(BJ)": [-14.7, -12.5, -10.9], "ωB97M-V": [-17.7, -15.2, -13.2], "spread": [3.0, 2.7, 2.3]}, "other_reactions": [{"equation": "SiH₃Me → SiH₂Me* + H*, opening one of the face's Si–Si bonds", "r²SCAN+rVV10": {"top_eV": 2.36, "reaction_energy_eV": 0.85}, "notes_on_the_results": {"doubts": ["At 500 °C its product mostly falls back."]}}]}, "SiO₂": {"cell": "1.45 nm², 101 atoms before the gas, 1×1 k-points and 540 eV", "whole_molecule": {"held_by": "no bond or hydrogen bond, going by distances", "shortest_distances_Å": {"its H to the face's H": 2.08}, "bader_charge_of_the_bound_molecule_e": 0.02, "binding_energy_eV": {"r²SCAN+rVV10": -0.48, "rev-vdW-DF2": -0.48, "optB88-vdW": -0.65, "HSE06-D3(BJ)": -0.6, "ωB97M-V": -0.53, "spread": "0.17 eV (35%)"}, "vibrations": "calculated", "desorption": {"log10_prefactor_per_second_at_500_C": 14.6, "log10_rate_constant_per_second": {"r²SCAN+rVV10": [12.2, 12.5, 12.7], "rev-vdW-DF2": [12.2, 12.5, 12.7], "optB88-vdW": [10.9, 11.4, 11.7], "HSE06-D3(BJ)": [11.3, 11.7, 12.0], "ωB97M-V": [11.8, 12.2, 12.4], "spread": [1.3, 1.1, 1.0]}}}, "fastest_reaction_by_r²SCAN+rVV10_at_500_C": {"equation": "O–H* + SiH₃Me → O–SiH₂Me* + H₂", "sort": "exchange of its H with the face's O–H", "lengths_at_its_top_Å": {"O–H, parting": 1.18, "Si–H, parting": 1.72, "H–H, forming": 1.03, "Si–O, forming": 1.84}, "barrier_eV": {"r²SCAN+rVV10": 1.49, "rev-vdW-DF2": 1.5, "optB88-vdW": 1.56, "HSE06-D3(BJ)": 1.64, "ωB97M-V": 1.78, "spread": "0.29 eV (19%)"}, "top_eV": {"r²SCAN+rVV10": 1.01, "rev-vdW-DF2": 1.02, "optB88-vdW": 0.91, "HSE06-D3(BJ)": 1.05, "ωB97M-V": 1.25, "spread": "0.34 eV (34%)"}, "reaction_energy_with_the_by_product_in_the_gas_eV": {"r²SCAN+rVV10": -1.1, "rev-vdW-DF2": -1.08, "optB88-vdW": -1.28, "HSE06-D3(BJ)": -1.07, "ωB97M-V": -1.13, "spread": "0.21 eV (19%)"}, "desorption_barrier_of_the_by_product_eV": {"r²SCAN+rVV10": 0.04, "rev-vdW-DF2": 0.05, "optB88-vdW": 0.07, "HSE06-D3(BJ)": 0.06, "ωB97M-V": 0.05, "spread": "0.03 eV"}, "vibrations": "calculated", "log10_prefactor_per_second_at_500_C": 10.8}, "log10_rate_of_the_fastest_reaction_per_site_per_second": {"r²SCAN+rVV10": [-6.8, -5.9, -5.2], "rev-vdW-DF2": [-6.9, -5.9, -5.2], "optB88-vdW": [-6.0, -5.2, -4.5], "HSE06-D3(BJ)": [-7.1, -6.1, -5.4], "ωB97M-V": [-8.6, -7.5, -6.5], "spread": [2.6, 2.3, 2.0]}}}, "comparison": {"about": "These are calculated steps on ideal slabs, and no forecast of whether or where a film grows, even where the methods agree. A rule that we built on such steps called 22 of 50 published cases of selective deposition rightly (44%), where always saying “no selectivity” gets 25. What follows comes from the same states as the rates above. The precursor's uptake is how often an empty site gains it for at least a second. Where the bound molecule stays that long, every collision is assumed to count, less any that a calculated saddle before that state turns back. Otherwise it's the collisions times the chance of its likeliest reaction that leaves its central atom there. It has a range where a product can fall back or carry that atom off, or where the whole molecule, if it ignored its neighbours, would fill most sites but leaves within a second, as the further step that uses that state up takes a second or no time. Where r²SCAN+rVV10 has a by-product leave within that second, its calculated exit is the further step, and gives no range.", "log10_of_the_precursor's_uptake_on_H-terminated Si(110)_over_that_on_SiO₂": {"r²SCAN+rVV10": [-8.5, -7.2, -6.2], "rev-vdW-DF2": [-8.0, -6.7, -5.8], "optB88-vdW": [-9.1, -7.7, -6.6], "HSE06-D3(BJ)": [-7.6, -6.4, -5.5], "ωB97M-V": [-9.1, -7.7, -6.7], "spread": [1.5, 1.3, 1.2]}, "at_500_C": "By r²SCAN+rVV10, on H-terminated Si(110) the precursor is taken up by reacting (Si–H* + SiH₃Me → Si–SiH₂Me* + H₂), at under 10^-10 s⁻¹. On H-terminated Si(110) that reaction may have an easier way than the one that is given, so the rate may be too low. On H-terminated Si(110) every H is taken to stay, but some may leave as H₂ at this temperature, and the uptake at the freed atoms, which is left out, could be far faster and so overturn any lead of the other face's. On SiO₂ the precursor is taken up by reacting (O–H* + SiH₃Me → O–SiH₂Me* + H₂), at about 10^-6 s⁻¹. Its calculated uptake is at least tenfold faster on SiO₂ by all 5 methods. It's under 10^-4 s⁻¹ on both by all 5 methods."}, "run_times": {"about": "Measured hours of all the calculations that this pair draws on, most of which other records share. A card is a GPU.", "programs": ["dft", "dft", "PET-MAD-S 1.6.0", "simple-dftd3 1.7"], "r²SCAN+rVV10": {"core_hours": 94.13}, "rev-vdW-DF2": {"core_hours": 5.82}, "optB88-vdW": {"core_hours": 5.34}, "HSE06-D3(BJ)": {"core_hours": 28.66}, "ωB97M-V": {"core_hours": 135.49, "card_hours": 0.01}, "searches, and other runs": {"core_hours": 46.36, "card_hours": 0.07}}}